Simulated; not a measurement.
{"formula": "MnCoIr6", "space_group": "P4/mmm", "property": "relaxed structure and formation energy", "method": {"name": "r²SCAN", "program": "our DFT code", "known_error": "On magnetic metals in our tests, it missed measured formation enthalpies by 0.08 eV per atom and volumes by 2% on average. Its competing phases and elements may have used any of our builds. Put on one zero, their energies agreed within 0.13 meV per atom in nine of ten, but about one magnetic run in fifty ended in another state."}, "notes": ["A learned potential took the relaxation's first steps, and DFT finished it. No distortion of lower symmetry was looked for, except any that an order of spins or orbitals brings, so the crystal may be unstable against one.", "The values with spin–orbit coupling rest on a further run, with no atom moved and the spins started along c. All the others leave it out.", "The hull is built from a list of measured and predicted phases of these elements, in the same method. Most of those were relaxed by a learned potential and then loosely by DFT, which in a few left the potential's cell as it was.", "In our tests the cohesive energies of 22 transition metals missed by 0.4 eV per atom on average, and a compound carries its elements' errors in proportion.", "The states at the Fermi level are averaged over about 0.1 eV.", "A label such as Ir1 counts that element's sites, in the structure's order.", "The formation energy is relative to antiferromagnetic δ-Mn (lower in r²SCAN than its usual form), ferromagnetic fcc Co (lower in r²SCAN than its usual form) and fcc Ir.", "Our list of phases has no other structure of this formula, so none was compared.", "r²SCAN puts the magnetic metals Cr, Fe and Co too low in energy beside many of their compounds, so one that has been made can seem unstable, most of all where that element is among its competing phases. In our tests, the formation energies of CoSb, Co₂P, Zr₂Co, HfCo₂, FeGe, FeSi and Cr₃Si lay about 0.1 to 0.2 eV per atom above measured ones, but those of Pt's alloys with Cr or Fe (CrPt₃, FePt, FePt₃ and Fe₃Pt) lay about as far below.", "r²SCAN can give a metal moments that are too large, or that the real one lacks, and can choose the wrong order."], "values": {"formation_energy_eV_per_atom": -0.105, "energy_above_hull_meV_per_atom": 35, "cohesive_energy_eV_per_atom": 6.44, "band_gap_eV": 0.0, "states_at_fermi_level_per_eV_per_atom": 0.83, "unenhanced_sommerfeld_coefficient_mJ_per_K2_per_mol_of_atoms": 1.95, "density_g_per_cm3": 19.15, "volume_Å3_per_atom": 13.74, "magnetic_order": "ferrimagnetic", "kind_of_order_is_decided_in_this_method": true, "net_moment_μB_per_formula_unit": 0.59, "formation_energy_with_spin_orbit_eV_per_atom": -0.113, "band_gap_with_spin_orbit_eV": 0.0, "states_at_fermi_level_with_spin_orbit_per_eV_per_atom": 0.85, "dimensions_of_bonding": 3, "is_polar": false, "nearest_neighbours_Å": {"Ir–Ir": 2.66, "Co–Ir": 2.67, "Mn–Ir": 2.69}, "neighbours": {"Mn": "12 Ir (4 at 2.69 and 8 at 2.70 Å) [cuboctahedron]", "Co": "12 Ir (8 at 2.67 and 4 at 2.69 Å) [cuboctahedron]", "Ir1": "8 Ir at 2.69 Å, 2 Mn at 2.69 Å and 2 Co at 2.69 Å [cuboctahedron]", "Ir2": "8 Ir (2 at 2.66, 4 at 2.69 and 2 at 2.72 Å), 2 Co at 2.67 Å and 2 Mn at 2.70 Å [cuboctahedron]"}, "shortest_distances_of_other_pairs_Å": {"Mn–Mn": 3.79, "Co–Co": 3.79, "Mn–Co": 3.81}, "lowest_mixture_of_other_formulas": [{"formula": "MnIr7", "space_group": "Fm-3m", "share_of_atoms": 0.833, "formation_energy_eV_per_atom": -0.144, "structure_is_from": "Alexandria"}, {"formula": "Co", "share_of_atoms": 0.125}, {"formula": "MnIr", "space_group": "P4/mmm", "share_of_atoms": 0.042, "formation_energy_eV_per_atom": -0.471, "structure_is_by_analogy": true}], "energy_above_that_mixture_meV_per_atom": 35}, "structure": {"cell": {"a": 5.383, "c": 3.793}, "sites": [["Mn", "1a", 0, 0, 0], ["Co", "1c", 0.5, 0.5, 0], ["Ir", "2f", 0, 0.5, 0], ["Ir", "4k", 0.2529, 0.2529, 0.5]], "relaxed_in": "r²SCAN", "before_relaxation": {"source": "a calculated one from the Alexandria database", "space_group": "P4/mmm", "cell": {"a": 5.404, "c": 3.801}, "sites": [["Mn", "1a", 0, 0, 0], ["Co", "1c", 0.5, 0.5, 0], ["Ir", "2f", 0, 0.5, 0], ["Ir", "4k", 0.2508, 0.2508, 0.5]]}}, "repeats": [{"of": "relaxation and ground state", "report": ["VASP relaxed MnCoIr₆ again in r²SCAN, from our DFT code's structure but with its own starting spins, with VASP's own PAW files and energies of the elements. Our DFT code's values are in brackets.", "It has space group P4/mmm, with a = 5.372 Å (5.383 Å), c = 3.807 Å (3.793 Å), and no atom shifted by more than 0.006 Å within the cell.", "Formation energy: −0.104 eV per atom (−0.105).", "Volume: 13.73 Å³ per atom (13.74).", "Gap: 0.00 eV (0.00).", "Net moment: 0.00 μB per formula unit (0.59).", "Largest site moment: 3.42 μB (3.37).", "Magnetism: antiferromagnetic, with no net moment. Spins are opposed in all of the Co–Co pairs at 3.81 Å and in all of the Mn–Mn pairs at 3.81 Å. The spins form alternating (001) layers, 3.8 Å apart. The moments within atomic spheres, whose radii are about 0.4 of each atom's shortest bond and so grow with it, are Mn ±3.42, Co ±2.07, Ir1 ±0.09 μB.", "This is the lowest state found from 11 collinear starts. On the structure relaxed from parallel spins, rougher runs with fewer k-points give the states these energies in meV per Mn or Co atom, by the share of pairs that are opposed: parallel, 0; this order (all of Mn–Mn at 3.80 Å, all of Co–Co at 3.80 Å, none of Co–Mn at 3.81 Å and none of Mn–Mn at 5.38 Å), +3.7; none of Mn–Mn at 3.80 Å, none of Co–Co at 3.80 Å, half of Co–Mn at 3.81 Å and all of Mn–Mn at 5.38 Å, +79. With each relaxed and with the full k-points, this state lies 210 meV per Mn or Co atom below parallel spins. The list leaves out further states, from +83 up."], "run_times": {"this_calculation": ["The learned potential PET-OMat, finite-difference Hessian to precondition DFT's relaxation, 4 runs: from 9 s (16 atoms) to 12 s (8 atoms) on 4 vCPUs (AMD EPYC), summing to 43 s."]}}], "run_times": {"relaxation_and_ground_state": ["The learned potential PET-OMat, first guess at the structure, which DFT may not use (8 atoms): 10 s on 4 vCPUs (AMD EPYC).", "Our DFT code, r²SCAN single point, 7 runs (spin-polarised): from 9 s (8 atoms, 72 k-points) to 37 s (8 atoms, 784 k-points) on 4 vCPUs (AMD EPYC), summing to 2.5 min.", "Our DFT code, r²SCAN single point, 7 runs (spin-polarised): from 10 s to 21 s (both of those: 32 atoms, 96 k-points, light settings) on 16 vCPUs (AMD EPYC), summing to 1.9 min.", "Our DFT code, r²SCAN relaxation, 4 runs (spin-polarised): from 9 s (8 atoms, 350 k-points, 4 steps) to 20 s (16 atoms, 245 k-points, 5 steps) on 16 vCPUs (AMD EPYC), summing to 60 s.", "Our DFT code, r²SCAN single point with band energies (8 atoms, 784 k-points, bands at 184 k-points, spin-polarised): 16 s on 16 vCPUs (AMD EPYC).", "Our DFT code, r²SCAN single point with density of states (8 atoms, 250 k-points, 2,000-point k-mesh for the density of states, spin-polarised): 18 s on 16 vCPUs (AMD EPYC).", "Our DFT code, r²SCAN+SOC single point with density of states (8 atoms, 250 k-points, 2,000-point k-mesh for the density of states): 34 s on 16 vCPUs (AMD EPYC).", "Together these used 75 vCPU-minutes."]}}